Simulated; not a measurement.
{"formula": "VW7", "space_group": "R-3m", "property": "Bader charges", "method": {"name": "r²SCAN, with Bader's analysis of the density", "program": "our DFT code", "known_error": "In our tests on over 100 crystals, our DFT code's and VASP's mean charges of an element differed by 0.01 e in the median, and by about 0.3 e at most, in perchlorates, where our DFT code's match a calculation with all the electrons."}, "notes": ["Sites are numbered by element in the order of the structure's list, and are given only where an element's atoms differ by 0.05 e or more.", "A Bader charge is not an oxidation state: in a salt it's usually smaller, and in an alloy it also counts how the atoms share the space.", "Our own script averages the atoms' charges, and gives any maximum of the density on a bond between two like atoms of a non-metal or metalloid to those atoms.", "Electrons between the atoms, as in an electride, count as an atom's unless the density has a maximum there.", "The values leave out spin–orbit coupling."], "values": {"mean_charges_e": {"V": 0.84, "W": -0.12}, "charges_of_unlike_sites_e": {"W1": -0.05, "W2": -0.08, "W3": -0.18}, "mean_basin_volumes_Å3": {"V": 10.3, "W": 16.3}}, "structure": {"cell": {"a": 8.894, "c": 10.915}, "sites": [["V", "6c", 0, 0, 0.1244], ["W", "6c", 0, 0, 0.3741], ["W", "18h", 0.1657, 0.8343, 0.2079], ["W", "18h", 0.1657, 0.8343, 0.9579]], "relaxed_in": "r²SCAN", "starting_structure": "a calculated one from the Alexandria database"}, "ground_state": {"method": "r²SCAN", "program": "our DFT code", "energy_above_hull_meV_per_atom": 0, "magnetic_order": "none"}, "run_times": {"this_property": ["Our DFT code, r²SCAN single point with Bader charges (16 atoms, 500 k-points): 44 s on 16 vCPUs (Intel Xeon)."]}}